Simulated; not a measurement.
{"material": "amorphous SiO₂/largely crystalline HfO₂ with an oxide layer of 75% Al and 25% Hg", "family": "dipole layers between amorphous silica and largely crystalline hafnia", "design": {"dopant": "Al", "codopant": "Hg", "share": 25}, "added_cations_1e14_per_cm2": {"Al": 5.44, "Hg": 1.81}, "method": "Learned potentials made this structure. NEP89 quenched the two films, and PET-MAD relaxed them, and then, with every mass set to 25 u, melted the middle of the stack at 5000 K, held it at 3200 K for 4.5 ps, cooled it to 1400 K in 9 ps and then to 100 K, and relaxed it. r²SCAN at 500 eV (PAW, Γ point, dipole correction) then relaxed it for up to 12 steps, towards 0.12 eV/Å. Atoms tagged 0 stayed where the potentials put them, and those tagged 2 moved as one body. The undoped stacks' and crystalline oxides' values were calculated beforehand in the DFT code, with the same PAW files. A threshold shift is the vacuum step of a blank, which is the same stack with a layer of HfO₂, less this stack's.", "check_against_measurements": "This method missed its check: for six elements, differences between mean shifts were 0.32 V off, where 0.25 was allowed and predicting no change gives 0.44. That supports a large change's direction, and not its size. The other quantities are unchecked. Measured with Al alone, in other stacks: +40 mV for each 10¹⁴/cm² (Suarez-Segovia et al., IEEE Electron Device Letters), and +0.12 V for 0.56 nm of its oxide (Zheng et al., IEEE Transactions on Electron Devices, 2022). No measured shift was compared for Hg.", "limits": "There is no silicon channel, gate metal or fixed charge, and the layer was put at the interface by hand. The potentials have no explicit long-range electrostatics. PET-MAD's energies favour large dipoles more than r²SCAN's do, so it probably exaggerates differences between layers. The slab's free faces can set its gap. The melt's height is fixed by an assumed volume for each oxide, which the added thickness mostly repeats.", "note": "This is one small glass. Its step scatters from glass to glass by 0.6 to 1.2 V, depending on the layer, so only the mean of many is a prediction. A state's shares are as the DFT code divides it among the atoms, and another division would give other shares.", "zero_of_the_shifts": "The blank only adds HfO₂ to HfO₂, which should shift nothing, yet its vacuum step lies 0.26 ± 0.05 V from that of the stack with no layer, for an unknown cause. So the zero of these shifts is unsure by about that much, and those from the blank were mostly more negative than the measured ones.", "threshold_shift_of_all_cells_V": {"mean": -0.363, "standard_error": 0.088, "cells": 101, "mean_from_the_stack_with_no_layer": -0.082}, "left_out_of_the_mean_because": "the gap was under 0.2 eV", "r2SCAN": {"vacuum_step_hafnia_less_silica_eV": -0.292, "slab_gap_eV": 0.026, "highest_filled_state_shares": {"O": 0.5, "Si": 0.02, "Hf": 0.01, "Al": 0.0, "Hg": 0.47}, "lowest_empty_state_shares": {"O": 0.87, "Si": 0.01, "Hf": 0.03, "Al": 0.0, "Hg": 0.09}, "threshold_shift_V": -1.711, "largest_force_left_eV_per_angstrom": 0.085, "dopants": {"Al": {"effective_coordination_number": 3.84, "oxygen_bond_angstrom": 1.769, "share_of_its_oxygens_on_Si": 0.67, "share_of_its_oxygens_on_Hf": 0.38}, "Hg": {"effective_coordination_number": 5.44, "oxygen_bond_angstrom": 2.569, "share_of_its_oxygens_on_Si": 1.0, "share_of_its_oxygens_on_Hf": 0.08}}, "Si_O_Si_bridges": 37, "oxygens_on_one_Si": 22, "O_O_bonds": 0}, "structure_from_the_learned_potentials": {"cell_angstrom": [10.5, 10.5, 29.0], "elements": "O O Si O Si Si Si O O O O Si O O O O O O O Si O Si O Si O Si Si O O Si O Si O O O O O Si O O Si O Si Si O O Si O O O O Si Si O O O Si O Si O O O O O O O O Si O Si Si O Hf O O Hf O Hf O O Hf O Hf O O O O O Hf Hf O O Hf O O O O Hf O O Hf O O O O O O O Hf Hf O O O O Hf O Hf O Hf Hf O O Hf Hf Hf O O Hf O O Hf O Hf O O O O Hf O Hf O O O O O O Al O Al O O O Al O O Al O Al Al O O Hg Hg", "tags": "0111000110110110100101010110110110111100010001011111101100011000100111012211111112222121122112112121121111221221212222211222112122222111221121211111111111111111111", "positions_angstrom": [[1.367, 3.552, 9.078], [10.407, 3.423, 11.166], [6.927, 4.712, 9.64], [10.067, 7.993, 11.394], [2.68, 0.043, 7.282], [1.785, 3.06, 7.581], [7.221, 2.867, 5.966], [4.351, 7.471, 13.116], [9.07, 10.301, 10.85], [1.906, 1.447, 7.514], [4.03, 8.639, 10.742], [3.39, 8.387, 12.231], [5.672, 4.278, 8.669], [8.635, 5.308, 11.991], [2.318, 4.687, 14.415], [3.459, 10.0, 8.628], [5.699, 8.134, 15.379], [0.466, 3.497, 6.656], [2.461, 7.602, 8.608], [3.534, 8.7, 17.003], [6.526, 1.433, 5.565], [0.049, 10.165, 15.659], [8.234, 2.994, 7.318], [7.547, 9.802, 10.647], [9.153, 5.465, 6.588], [3.494, 4.836, 15.649], [9.376, 3.912, 12.34], [6.089, 9.77, 6.799], [6.822, 0.668, 11.192], [5.407, 6.996, 14.307], [8.081, 5.749, 8.907], [10.41, 9.467, 10.831], [1.931, 1.757, 12.915], [5.876, 3.805, 6.179], [4.245, 10.067, 16.44], [0.697, 5.782, 10.58], [6.211, 5.707, 10.782], [1.155, 4.222, 10.539], [10.291, 7.312, 7.902], [7.688, 7.738, 7.377], [4.943, 3.433, 7.49], [2.994, 9.737, 13.023], [8.811, 6.591, 7.709], [9.366, 3.856, 6.436], [3.839, 0.305, 6.135], [2.138, 7.496, 11.773], [5.399, 0.698, 6.531], [2.472, 4.118, 11.521], [7.166, 3.293, 10.445], [6.075, 2.991, 15.301], [1.186, 2.513, 15.506], [0.659, 6.879, 11.801], [7.079, 2.197, 11.724], [5.242, 8.067, 8.589], [5.872, 2.322, 12.802], [4.061, 1.442, 14.508], [3.756, 8.474, 9.16], [8.5, 3.417, 5.047], [6.584, 8.789, 7.966], [6.422, 0.419, 14.868], [1.34, 0.162, 16.577], [1.533, 9.385, 6.986], [3.312, 3.668, 7.279], [7.314, 9.8, 9.015], [0.582, 10.333, 14.121], [0.505, 9.265, 9.379], [5.182, 1.82, 7.722], [1.654, 0.186, 12.979], [8.426, 2.61, 12.549], [5.647, 1.762, 14.384], [1.046, 8.33, 8.165], [1.039, 10.308, 11.55], [8.376, 9.719, 22.419], [4.878, 0.654, 23.946], [8.563, 3.853, 15.956], [3.369, 8.207, 19.88], [0.509, 7.118, 18.384], [4.558, 5.499, 18.713], [8.178, 9.555, 20.223], [4.911, 9.472, 20.316], [10.095, 2.978, 19.873], [10.124, 5.586, 22.137], [1.372, 4.467, 22.423], [3.126, 0.331, 22.134], [3.124, 5.578, 22.128], [7.51, 2.191, 17.78], [10.126, 0.336, 22.126], [10.464, 3.917, 18.041], [1.455, 5.234, 18.384], [6.626, 7.054, 23.519], [1.374, 0.653, 23.947], [1.02, 4.469, 20.29], [2.992, 1.457, 16.192], [1.372, 3.095, 23.897], [2.432, 8.019, 16.066], [9.333, 0.685, 16.032], [4.871, 3.096, 23.901], [6.516, 8.358, 19.534], [3.124, 3.052, 21.941], [3.085, 3.97, 18.712], [6.744, 3.051, 19.689], [8.373, 5.906, 23.953], [5.243, 6.873, 20.041], [10.183, 8.638, 15.922], [6.712, 6.55, 13.502], [1.409, 1.706, 20.183], [10.125, 8.309, 21.94], [6.625, 8.308, 21.936], [8.359, 0.412, 18.504], [10.126, 7.056, 23.525], [4.875, 5.905, 23.942], [4.968, 4.216, 20.324], [10.126, 3.06, 21.939], [8.426, 4.193, 20.307], [3.126, 7.051, 23.516], [3.125, 8.304, 21.932], [10.127, 1.803, 23.521], [6.627, 0.335, 22.129], [6.626, 1.801, 23.524], [9.904, 2.625, 16.524], [8.32, 1.665, 20.086], [8.376, 0.653, 23.947], [1.375, 9.718, 22.418], [3.126, 1.801, 23.525], [9.814, 8.092, 19.746], [5.252, 1.728, 19.751], [8.375, 8.348, 23.893], [3.437, 2.469, 19.886], [4.874, 8.346, 23.89], [8.377, 3.095, 23.895], [4.875, 4.463, 22.422], [6.626, 5.582, 22.131], [8.376, 4.47, 22.425], [6.86, 9.645, 17.732], [2.636, 9.214, 18.289], [8.148, 7.178, 19.358], [1.378, 8.346, 23.891], [4.877, 9.717, 22.418], [2.95, 1.359, 18.198], [1.28, 0.229, 18.778], [1.377, 5.905, 23.948], [10.158, 1.541, 18.315], [6.62, 3.056, 21.944], [3.11, 5.655, 16.998], [0.572, 5.846, 16.178], [4.719, 5.65, 14.963], [6.994, 3.491, 16.64], [0.343, 6.547, 13.308], [6.006, 9.719, 16.074], [3.648, 3.343, 16.185], [10.452, 3.976, 13.644], [9.996, 9.613, 18.492], [0.798, 7.532, 16.619], [6.178, 4.402, 17.974], [1.417, 9.315, 20.349], [7.394, 6.649, 11.947], [4.594, 7.805, 17.916], [1.56, 3.102, 13.881], [0.644, 5.44, 14.536], [7.291, 8.331, 11.276], [2.778, 6.376, 19.503], [3.88, 1.62, 10.63], [4.293, 4.959, 11.298]]}, "structure_after_r2SCAN": {"cell_angstrom": [10.5, 10.5, 29.0], "elements": "O O Si O Si Si Si O O O O Si O O O O O O O Si O Si O Si O Si Si O O Si O Si O O O O O Si O O Si O Si Si O O Si O O O O Si Si O O O Si O Si O O O O O O O O Si O Si Si O Hf O O Hf O Hf O O Hf O Hf O O O O O Hf Hf O O Hf O O O O Hf O O Hf O O O O O O O Hf Hf O O O O Hf O Hf O Hf Hf O O Hf Hf Hf O O Hf O O Hf O Hf O O O O Hf O Hf O O O O O O Al O Al O O O Al O O Al O Al Al O O Hg Hg", "tags": "0111000110110110100101010110110110111100010001011111101100011000100111012211111112222121122112112121121111221221212222211222112122222111221121211111111111111111111", "positions_angstrom": [[1.367, 3.552, 9.078], [10.496, 3.518, 11.218], [6.929, 4.736, 9.634], [10.158, 8.121, 11.465], [2.68, 0.043, 7.282], [1.785, 3.06, 7.581], [7.221, 2.867, 5.966], [4.472, 7.644, 13.147], [9.1, 10.381, 10.801], [1.906, 1.447, 7.514], [4.023, 8.637, 10.739], [3.438, 8.455, 12.256], [5.672, 4.278, 8.669], [8.659, 5.344, 11.96], [2.296, 4.789, 14.408], [3.459, 10.0, 8.628], [5.828, 8.157, 15.417], [0.466, 3.497, 6.656], [2.461, 7.602, 8.608], [3.485, 8.796, 17.004], [6.526, 1.433, 5.565], [0.057, 10.307, 15.603], [8.234, 2.994, 7.318], [7.587, 9.839, 10.633], [9.153, 5.465, 6.588], [3.508, 4.935, 15.607], [9.41, 3.972, 12.353], [6.089, 9.77, 6.799], [6.852, 0.708, 11.176], [5.495, 7.064, 14.31], [8.081, 5.749, 8.907], [10.452, 9.567, 10.825], [2.013, 1.883, 12.897], [5.876, 3.805, 6.179], [4.254, 10.126, 16.431], [0.748, 5.88, 10.562], [6.254, 5.777, 10.756], [1.203, 4.311, 10.511], [10.291, 7.312, 7.902], [7.688, 7.738, 7.377], [4.943, 3.433, 7.49], [3.029, 9.853, 12.96], [8.811, 6.591, 7.709], [9.366, 3.856, 6.436], [3.839, 0.305, 6.135], [2.201, 7.493, 11.921], [5.399, 0.698, 6.531], [2.558, 4.217, 11.434], [7.163, 3.33, 10.451], [6.134, 3.04, 15.282], [1.249, 2.594, 15.513], [0.697, 6.946, 11.821], [7.125, 2.231, 11.715], [5.242, 8.067, 8.589], [5.921, 2.345, 12.807], [4.111, 1.488, 14.517], [3.756, 8.474, 9.16], [8.5, 3.417, 5.047], [6.584, 8.789, 7.966], [6.458, 0.443, 14.885], [1.338, 0.269, 16.554], [1.533, 9.385, 6.986], [3.312, 3.668, 7.279], [7.314, 9.8, 9.015], [0.63, 10.475, 14.075], [0.505, 9.265, 9.379], [5.182, 1.82, 7.722], [1.697, 0.308, 12.929], [8.478, 2.646, 12.522], [5.7, 1.79, 14.395], [1.046, 8.33, 8.165], [1.079, 10.468, 11.488], [8.35, 9.942, 22.405], [4.852, 0.878, 23.932], [8.558, 3.949, 15.998], [3.341, 8.359, 19.892], [0.467, 7.281, 18.367], [4.539, 5.685, 18.652], [8.177, 9.773, 20.217], [4.892, 9.665, 20.264], [10.105, 3.137, 19.86], [10.097, 5.81, 22.124], [1.345, 4.691, 22.409], [3.1, 0.554, 22.121], [3.098, 5.801, 22.114], [7.376, 2.298, 17.834], [10.1, 0.559, 22.113], [10.513, 4.027, 18.013], [1.439, 5.4, 18.344], [6.6, 7.277, 23.506], [1.348, 0.876, 23.934], [1.016, 4.64, 20.256], [3.032, 1.541, 16.207], [1.345, 3.318, 23.884], [2.37, 8.139, 16.068], [9.357, 0.854, 15.946], [4.844, 3.32, 23.887], [6.526, 8.523, 19.614], [3.097, 3.276, 21.927], [3.084, 4.133, 18.664], [6.695, 3.244, 19.7], [8.347, 6.13, 23.94], [5.201, 7.056, 20.048], [10.154, 8.783, 15.838], [6.773, 6.579, 13.491], [1.352, 1.863, 20.152], [10.098, 8.533, 21.927], [6.598, 8.531, 21.923], [8.323, 0.561, 18.514], [10.099, 7.28, 23.512], [4.849, 6.128, 23.929], [4.967, 4.444, 20.288], [10.1, 3.283, 21.926], [8.395, 4.362, 20.226], [3.1, 7.275, 23.502], [3.099, 8.527, 21.918], [10.1, 2.026, 23.507], [6.6, 0.558, 22.116], [6.6, 2.024, 23.511], [9.958, 2.749, 16.497], [8.3, 1.849, 20.111], [8.35, 0.876, 23.933], [1.349, 9.941, 22.405], [3.099, 2.025, 23.512], [9.857, 8.29, 19.763], [5.158, 1.945, 19.838], [8.348, 8.572, 23.879], [3.317, 2.661, 19.889], [4.848, 8.569, 23.876], [8.351, 3.318, 23.881], [4.848, 4.687, 22.408], [6.6, 5.806, 22.117], [8.349, 4.693, 22.411], [6.858, 9.749, 17.758], [2.621, 9.352, 18.287], [8.168, 7.351, 19.492], [1.351, 8.57, 23.878], [4.85, 9.941, 22.405], [2.937, 1.497, 18.201], [1.247, 0.363, 18.747], [1.351, 6.129, 23.935], [10.101, 1.683, 18.288], [6.594, 3.279, 21.93], [3.108, 5.772, 16.932], [0.533, 5.976, 16.182], [4.732, 5.725, 14.898], [6.978, 3.598, 16.656], [0.275, 6.547, 13.286], [6.023, 9.754, 16.105], [3.685, 3.434, 16.123], [10.432, 4.01, 13.71], [9.967, 9.758, 18.441], [0.726, 7.676, 16.594], [6.138, 4.56, 17.928], [1.358, 9.472, 20.316], [7.452, 6.7, 11.938], [4.553, 7.886, 17.881], [1.572, 3.19, 13.897], [0.614, 5.519, 14.556], [7.364, 8.372, 11.277], [2.755, 6.545, 19.448], [3.926, 1.686, 10.852], [4.345, 5.115, 11.243]]}, "run_times": ["melt and quench of 2 cells with the learned potential PET-MAD, 64 runs (163 atoms): 2,232 to 5,127 s each on 4 vCPUs (AMD EPYC, Intel Xeon).", "r²SCAN relaxation, 123 runs (163 atoms): 96 to 1,731 s each on 16 vCPUs (AMD EPYC, Intel Xeon).", "HSE06 single point, 3 runs (163 atoms): 412 to 767 s each on 16 vCPUs (AMD EPYC, Intel Xeon)."]}